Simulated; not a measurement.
{"formula": "Co4SnS8", "space_group": "F-43m", "property": "relaxed structure and formation energy", "method": {"name": "r²SCAN", "program": "dft", "known_error": "On compounds other than oxides and halides in our tests, it missed measured formation enthalpies by 0.06 eV per atom and volumes by 1.6% on average. Its competing phases and elements may have used any of our builds. Put on one zero, their energies agreed within 0.13 meV per atom in nine of ten, but about one magnetic run in fifty ended in another state."}, "notes": ["A learned potential took the relaxation's first steps, and DFT finished it. No distortion of lower symmetry was looked for, except any that an order of spins or orbitals brings, so the crystal may be unstable against one.", "The values with spin–orbit coupling rest on a further run, with no atom moved. All the others leave it out.", "The hull is built from a list of measured and predicted phases of these elements, in the same method. Most of those were relaxed by a learned potential and then loosely by DFT, which in a few left the potential's cell as it was.", "In our tests the cohesive energies of 22 transition metals missed by 0.4 eV per atom on average, and a compound carries its elements' errors in proportion.", "A label such as S1 counts that element's sites, in the structure's order.", "Our list of phases has no other structure of this formula, so none was compared."], "structure": {"cell": {"a": 9.742}, "sites": [["Co", "16e", 0.3808, 0.3808, 0.3808], ["Sn", "4a", 0, 0, 0], ["S", "16e", 0.1429, 0.1429, 0.1429], ["S", "16e", 0.6075, 0.6075, 0.6075]], "relaxed_in": "r²SCAN", "before_relaxation": {"source": "a calculated one from the Alexandria database", "space_group": "F-43m", "cell": {"a": 9.812}, "sites": [["Co", "16e", 0.3806, 0.3806, 0.3806], ["Sn", "4a", 0, 0, 0], ["S", "16e", 0.1444, 0.1444, 0.1444], ["S", "16e", 0.6056, 0.6056, 0.6056]]}}, "values": {"formation_energy_eV_per_atom": -0.463, "energy_above_hull_meV_per_atom": 48, "cohesive_energy_eV_per_atom": 3.99, "band_gap_eV": 0.8, "gap_is_direct": false, "least_direct_gap_eV": 0.89, "density_g_per_cm3": 4.39, "volume_Å3_per_atom": 17.78, "magnetic_order": "none", "formation_energy_with_spin_orbit_eV_per_atom": -0.463, "band_gap_with_spin_orbit_eV": 0.79, "least_direct_gap_with_spin_orbit_eV": 0.86, "dimensions_of_bonding": 3, "is_polar": false, "nearest_neighbours_Å": {"Co–S": 2.21, "Sn–S": 2.41}, "neighbours": {"Co": "6 S (3 at 2.21 and 3 at 2.34 Å) [CoS₆ octahedron, angles 78 to 99°]", "Sn": "4 S at 2.41 Å [SnS₄ tetrahedron]", "S1": "3 Co at 2.34 Å and 1 Sn at 2.41 Å", "S2": "3 Co at 2.21 Å"}, "shortest_distances_of_other_pairs_Å": {"Co–Co": 3.28}, "lowest_mixture_of_other_formulas": [{"formula": "Co3S4", "space_group": "Fd-3m", "share_of_atoms": 0.538, "formation_energy_eV_per_atom": -0.541, "structure_is_from": "the Materials Project"}, {"formula": "CoS2", "space_group": "Pa-3", "share_of_atoms": 0.231, "formation_energy_eV_per_atom": -0.46, "structure_is_from": "the Materials Project"}, {"formula": "SnS2", "space_group": "P-3m1", "share_of_atoms": 0.231, "formation_energy_eV_per_atom": -0.492, "structure_is_from": "the Materials Project"}], "energy_above_that_mixture_meV_per_atom": 48}, "notes_on_the_results": {"notes": ["Through its 6 S, Co shares edges with 6 Co, and corners with 3 Sn. Through its 4 S, Sn shares corners with 12 Co.", "The formation energy is relative to ferromagnetic fcc Co (lower in r²SCAN than its usual form), grey Sn and orthorhombic S₈.", "The relaxed crystal is itself among the listed phases, one from Alexandria.", "No lower state came from starting with parallel or opposed spins.", "The band gap is indirect, from a point near k = (0.54, 0.54, 0) to X. The least direct gap lies at X. Here k is in the reciprocal axes of the conventional cell.", "At its size, the gap in r²SCAN is typically 20 to 40% too narrow, by our tests, and can be under half the real one."]}, "run_times": {"relaxation_and_ground_state": ["The learned potential PET-OMat, first guess at the structure, which DFT may not use (13 atoms): 9 s on 4 vCPUs (AMD EPYC).", "r²SCAN single point, 6 runs (13 atoms): from 7 s (5×5×5 k-mesh, light settings) to 22 s (6×6×6 k-mesh, spin-polarised, light settings) on 4 vCPUs (AMD EPYC), summing to 87 s.", "r²SCAN single point, 4 runs (spin-polarised, light settings): from 21 s (13 atoms, 6×6×6 k-mesh) to 33 s (26 atoms, 108 k-points) on 16 vCPUs (AMD EPYC), summing to 98 s.", "r²SCAN relaxation (13 atoms, 5×5×5 k-mesh, 6 steps): 24 s on 4 vCPUs (AMD EPYC).", "r²SCAN single point with band energies, 2 runs (13 atoms, 5×5×5 k-mesh): 13 s (bands at 10 k-points) and 16 s (bands at 30 k-points) on 4 vCPUs (AMD EPYC).", "r²SCAN+SOC single point with band energies (13 atoms, 4×4×4 k-mesh, bands at 8 k-points): 13 s on 16 vCPUs (AMD EPYC).", "Together these used 40 vCPU-minutes."]}}